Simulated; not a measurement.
{"formula": "Bi3B5O12", "space_group": "Pnma", "property": "electronic permittivity and Born charges", "method": {"name": "HSE06 perturbation theory, with the ions held, on the structure from r²SCAN+rVV10", "program": "dft", "known_error": "In our tests of HSE06 on 19 crystals without moments, the electronic permittivity was typically 2% from the measured one, and at worst 35% too low."}, "notes": ["The indices and the reflectance, at normal incidence, hold well below the gap and above the vibrations, and the polarisability is by Clausius and Mossotti's relation. A single permittivity is a mean over directions, and the single index and the reflectance follow from the mean electronic permittivity. The principal indices are listed lowest first, and the birefringence is their spread.", "Tensors have x along a and y in the plane of a and b, and a Born tensor is that of the atom at its site's listed position, with a row for each direction of the field. An element's sites are numbered in the structure's order.", "The structure's stability wasn't tested in HSE06.", "The values leave out spin–orbit coupling.", "The remaining notes are on the crystal's structure and ground state.", "Without spin–orbit coupling, a wide gap in r²SCAN+rVV10 of an oxide of Bi is typically within about 10% of the measured edge of absorption.", "With spin–orbit coupling a gap in r²SCAN+rVV10 is usually too narrow, so it needn't be nearer the real one than the gap without."], "caution": "Some of these results are doubtful; see the notes after them.", "values": {"electronic_permittivity": 3.68, "refractive_index": 1.92, "principal_refractive_indices": [1.858, 1.932, 1.967], "birefringence": 0.109, "reflectance_below_the_gap": 0.099, "electronic_polarisability_Å3_per_formula_unit": 26.2, "electronic_permittivity_tensor": [[3.45, 0, 0], [0, 3.73, 0], [0, 0, 3.87]], "born_charges_e": [{"site": "Bi1", "mean": 4.04, "tensor": [[4.06, 0, -0.06], [0, 3.68, 0], [-0.64, 0, 4.38]]}, {"site": "Bi2", "mean": 4.14, "tensor": [[3.43, 0.11, 0.28], [0.01, 4.21, 0.91], [0.27, 0.67, 4.78]]}, {"site": "B1", "mean": 2.68, "tensor": [[3.27, 0, 0.15], [0, 2.98, 0], [0.07, 0, 1.79]]}, {"site": "B2", "mean": 2.33, "tensor": [[3.46, 0, 0.13], [0, 0.76, 0], [-0.16, 0, 2.78]]}, {"site": "B3", "mean": 2.84, "tensor": [[3.0, 0, -0.53], [0, 2.62, 0], [-0.52, 0, 2.9]]}, {"site": "B4", "mean": 2.2, "tensor": [[0.69, -0.12, -0.13], [-0.16, 3.45, -0.06], [0.07, -0.07, 2.46]]}, {"site": "O1", "mean": -1.94, "tensor": [[-3.12, 0, 0], [0, -0.74, 0], [0.22, 0, -1.96]]}, {"site": "O2", "mean": -2.01, "tensor": [[-2.65, 0, -0.9], [0, -1.25, 0], [-0.93, 0, -2.12]]}, {"site": "O3", "mean": -2.15, "tensor": [[-2.61, 0, -0.9], [0, -2.15, 0], [-0.49, 0, -1.68]]}, {"site": "O4", "mean": -1.94, "tensor": [[-1.87, 0, 0.09], [0, -1.46, 0], [0.06, 0, -2.48]]}, {"site": "O5", "mean": -2.48, "tensor": [[-2.69, 0, 0.85], [0, -2.66, 0], [1.42, 0, -2.09]]}, {"site": "O6", "mean": -1.77, "tensor": [[-0.61, 0, -0.17], [0, -3.26, 0], [-0.13, 0, -1.44]]}, {"site": "O7", "mean": -1.98, "tensor": [[-1.21, 0.29, 0.03], [0.23, -2.29, 0.49], [0.12, 0.53, -2.44]]}, {"site": "O8", "mean": -2.06, "tensor": [[-1.25, -0.08, 0.07], [0.07, -2.54, 0.07], [-0.14, 0.26, -2.39]]}, {"site": "O9", "mean": -2.11, "tensor": [[-1.78, -0.83, 0.02], [-0.76, -2.08, -0.39], [0.07, 0.17, -2.46]]}]}, "structure": {"cell": {"a": 6.524, "b": 7.714, "c": 18.446}, "sites": [["Bi", "4c", 0.0374, 0.25, 0.1857], ["Bi", "8d", 0.0136, 0.5149, 0.5968], ["B", "4c", 0.2043, 0.25, 0.9888], ["B", "4c", 0.3315, 0.25, 0.4812], ["B", "4c", 0.4352, 0.25, 0.6109], ["B", "8d", 0.1285, 0.5954, 0.2313], ["O", "4c", 0.0291, 0.25, 0.0405], ["O", "4c", 0.1378, 0.25, 0.9141], ["O", "4c", 0.1849, 0.25, 0.4265], ["O", "4c", 0.276, 0.25, 0.5532], ["O", "4c", 0.3399, 0.25, 0.1476], ["O", "4c", 0.3789, 0.25, 0.7692], ["O", "8d", 0.1126, 0.5932, 0.1569], ["O", "8d", 0.1488, 0.057, 0.2666], ["O", "8d", 0.1739, 0.5914, 0.5011]], "relaxed_in": "r²SCAN+rVV10", "starting_structure": "a calculated one from the Materials Project"}, "ground_state": {"method": "r²SCAN+rVV10", "program": "dft", "energy_above_hull_meV_per_atom": 16, "magnetic_order": "none"}, "notes_on_the_results": {"notes": ["Those differ slightly, which adds to the error of any difference between the runs, and can by itself fail a check.", "The field's k-mesh was a little too coarse. So HSE06's response is corrected by two thirds of the change that r²SCAN shows from that mesh to a converged one, since HSE06's electronic permittivity changed by about that share in our tests. Uncorrected, the mean electronic permittivity is 3.67.", "Light that passes straight through the layers has indices of 1.858 and 1.932, which differ by 0.074.", "The remaining notes are on the crystal's structure and ground state.", "The ground state's band edges weren't searched for again with spin–orbit coupling, so its gap with that may be too wide."]}, "run_times": {"this_property": ["HSE06 single point (80 atoms, 4 k-points): 29 s on 16 vCPUs (AMD EPYC).", "HSE06 DFPT permittivity and Born charges with their ground state (80 atoms, 4 k-points): 43 min on 32 vCPUs (Intel Xeon).", "r²SCAN DFPT permittivity and Born charges with their ground state (80 atoms, 4 k-points): 7.6 min on 16 vCPUs (Intel Xeon).", "r²SCAN DFPT permittivity and Born charges with their ground state (80 atoms, 12 k-points, further k-points of its own for the field's response): 74 s on 16 vCPUs (AMD EPYC).", "Together these used 25 vCPU-hours."]}}